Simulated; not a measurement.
{"formula": "C17H15BF2N2O2", "space_group": "P-1", "property": "band gap", "method": {"name": "HSE06, without phonons or spin–orbit coupling, but for the values that name the coupling", "program": "dft", "known_error": ""}, "notes": ["Coordinates of k are in the reciprocal axes of the conventional cell."], "values": {"band_gap_eV": 2.53, "gap_type": "direct", "valence_top_at": "zone-boundary point k = (0.5, 0, 0)", "conduction_bottom_at": "zone-boundary point k = (0.5, 0, 0)", "least_direct_gap_eV": 2.53, "band_gap_with_spin_orbit_eV": 2.53}, "structure": {"cell": {"a": 7.35, "b": 10.014, "c": 10.939, "alpha": 113.15, "beta": 98.8, "gamma": 91.87}, "sites": [["C", "2i", 0.062, 0.3293, 0.3666], ["C", "2i", 0.0728, 0.2618, 0.4566], ["C", "2i", 0.0813, 0.2503, 0.233], ["C", "2i", 0.1041, 0.1156, 0.4137], ["C", "2i", 0.1129, 0.1049, 0.1901], ["C", "2i", 0.1256, 0.0367, 0.2804], ["C", "2i", 0.1601, 0.8841, 0.2343], ["C", "2i", 0.2437, 0.5698, 0.992], ["C", "2i", 0.2736, 0.4268, 0.9773], ["C", "2i", 0.3048, 0.3256, 0.8574], ["C", "2i", 0.3134, 0.1121, 0.9197], ["C", "2i", 0.3309, 0.1756, 0.8272], ["C", "2i", 0.3306, 0.9666, 0.8862], ["C", "2i", 0.3705, 0.0855, 0.7005], ["C", "2i", 0.3709, 0.8788, 0.7595], ["C", "2i", 0.3906, 0.9387, 0.6657], ["C", "2i", 0.426, 0.6429, 0.611], ["H", "2i", 0.0373, 0.443, 0.3984], ["H", "2i", 0.0549, 0.3218, 0.5601], ["H", "2i", 0.068, 0.3024, 0.1626], ["H", "2i", 0.1112, 0.062, 0.4827], ["H", "2i", 0.1252, 0.0413, 0.0864], ["H", "2i", 0.2434, 0.6015, 0.9076], ["H", "2i", 0.2716, 0.4, 0.0641], ["H", "2i", 0.2848, 0.1785, 0.0186], ["H", "2i", 0.3103, 0.3611, 0.7758], ["H", "2i", 0.314, 0.9162, 0.9557], ["H", "2i", 0.3122, 0.6327, 0.5298], ["H", "2i", 0.3875, 0.1333, 0.6291], ["H", "2i", 0.4189, 0.8722, 0.5666], ["H", "2i", 0.4408, 0.5382, 0.6177], ["H", "2i", 0.4455, 0.3178, 0.4083], ["B", "2i", 0.2122, 0.6673, 0.2483], ["O", "2i", 0.1733, 0.8201, 0.3202], ["O", "2i", 0.3887, 0.7386, 0.739], ["N", "2i", 0.1807, 0.8071, 0.1098], ["N", "2i", 0.2135, 0.6706, 0.1048], ["F", "2i", 0.0734, 0.5683, 0.2442], ["F", "2i", 0.3818, 0.6401, 0.3035]], "relaxed_in": "r²SCAN+rVV10", "starting_structure": "a measured one from the Crystallography Open Database"}, "ground_state": {"method": "r²SCAN+rVV10", "program": "dft", "energy_above_hull_meV_per_atom": 236, "band_gap_eV": 1.94, "magnetic_order": "none"}, "notes_on_the_results": {"notes": ["Spin–orbit coupling doesn't change the gap in r²SCAN on this structure, and so is taken not to change HSE06's.", "The remaining notes are on the crystal's structure and ground state.", "Its volume ends 8% smaller than in the measured structure from which it began. The calculation leaves out thermal and zero-point expansion."]}, "run_times": {"this_property": ["HSE06 single point with band energies (78 atoms, 12 k-points, bands at 6 k-points): 38 s on 32 vCPUs (Intel Xeon).", "r²SCAN single point, 2 runs (78 atoms): 8 s (18 k-points) and 24 s (60 k-points) on 16 vCPUs (AMD EPYC).", "r²SCAN single point with band energies, 2 runs (78 atoms, 18 k-points): 16 s (bands at 38 k-points) and 50 s (bands at 66 k-points) on 16 vCPUs.", "r²SCAN+SOC single point with band energies (78 atoms, 18 k-points, with a search for the band edges over many further k-points): 31 s on 16 vCPUs (AMD EPYC).", "Together these used 55 vCPU-minutes.", "Of these, the runs added for a study of the band edges with spin–orbit coupling (methods run: r²SCAN, r²SCAN+SOC) used 34 vCPU-minutes.", "A calculation may also rest on runs that weren't added for it."]}}